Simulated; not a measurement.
{"formula": "La11In6Si4", "space_group": "I4/mmm", "property": "relaxed structure and formation energy", "method": {"name": "r²SCAN", "program": "dft", "known_error": "On alloys and other crystals with few anions or none in our tests, it missed measured formation enthalpies by 0.05 eV per atom and volumes by 1.5% on average. Its competing phases and elements may have used any of our builds. Put on one zero, their energies agreed within 0.13 meV per atom in nine of ten, but about one magnetic run in fifty ended in another state."}, "notes": ["A learned potential took the relaxation's first steps, and DFT finished it. No distortion of lower symmetry was looked for, except any that an order of spins or orbitals brings, so the crystal may be unstable against one.", "The hull is built from a list of measured and predicted phases of these elements, in the same method. Most of those were relaxed by a learned potential and then loosely by DFT, which in a few left the potential's cell as it was.", "The states at the Fermi level are averaged over about 0.1 eV.", "A label such as La1 counts that element's sites, in the structure's order.", "The formation energy is relative to double hcp La, tetragonal In and diamond Si.", "Our list of phases has no other structure of this formula, so none was compared."], "caution": "Some of these results are doubtful; see the notes after them.", "values": {"formation_energy_eV_per_atom": -0.705, "energy_above_hull_meV_per_atom": 3, "cohesive_energy_eV_per_atom": 4.34, "band_gap_eV": 0.0, "states_at_fermi_level_per_eV_per_atom": 0.66, "unenhanced_sommerfeld_coefficient_mJ_per_K2_per_mol_of_atoms": 1.57, "density_g_per_cm3": 6.14, "volume_Å3_per_atom": 30.02, "magnetic_order": "ferromagnetic", "kind_of_order_is_decided_in_this_method": false, "net_moment_μB_per_formula_unit": 1.18, "dimensions_of_bonding": 3, "is_polar": false, "nearest_neighbours_Å": {"La–Si": 2.97, "In–In": 3.07, "La–In": 3.3}, "neighbours": {"La1": "8 In (4 at 3.51 and 4 at 3.59 Å), 1 Si at 3.61 Å and 4 La at 3.99 Å", "La2": "4 Si (2 at 2.97 and 2 at 3.57 Å, the nearest two 176° apart), 3 In (1 at 3.56 and 2 at 3.61 Å) and 4 La at 3.93 Å", "La3": "3 Si (1 at 3.20, 1 at 3.26 and 1 at 3.38 Å), 4 In (2 at 3.52 and 2 at 3.61 Å) and 6 La at 3.84 to 3.99 Å", "La4": "3 Si (2 at 3.12 and 1 at 3.22 Å), 5 La (1 at 3.22 and 4 at 3.75 to 3.90 Å) and 4 In (2 at 3.30 and 2 at 3.49 Å)", "In1": "4 In (2 at 3.11 and 2 at 3.20 Å) and 7 La (4 at 3.49, 2 at 3.51 and 1 at 3.56 Å)", "In2": "2 In at 3.07 and 3.20 Å and 8 La at 3.30 to 3.61 Å", "Si1": "8 La (4 at 3.20 and 4 at 3.22 Å) [triangular dodecahedron]", "Si2": "9 La (4 at 3.26, 4 at 3.57 and 1 at 3.61 Å)", "Si3": "8 La (2 at 2.97, 4 at 3.12 and 2 at 3.38 Å)"}, "shortest_distances_of_other_pairs_Å": {"Si–Si": 3.82}, "lowest_mixture_of_other_formulas": [{"formula": "LaIn", "space_group": "I4/mmm", "share_of_atoms": 0.571, "formation_energy_eV_per_atom": -0.66, "structure_is_from": "our own calculations"}, {"formula": "La4Si3", "space_group": "I-43d", "share_of_atoms": 0.333, "formation_energy_eV_per_atom": -0.762, "structure_is_by_analogy": true}, {"formula": "LaSi", "space_group": "Cmcm", "share_of_atoms": 0.095, "formation_energy_eV_per_atom": -0.809, "structure_is_from": "the Materials Project"}], "energy_above_that_mixture_meV_per_atom": 3}, "structure": {"cell": {"a": 12.206, "c": 16.927}, "sites": [["La", "4e", 0, 0, 0.3388], ["La", "8h", 0.1659, 0.1659, 0], ["La", "16n", 0, 0.2519, 0.1887], ["La", "16n", 0, 0.3465, 0.4048], ["In", "8h", 0.3724, 0.3724, 0], ["In", "16m", 0.2078, 0.2078, 0.3298], ["Si", "4d", 0, 0.5, 0.25], ["Si", "4e", 0, 0, 0.1255], ["Si", "8i", 0.3435, 0, 0]], "relaxed_in": "r²SCAN", "before_relaxation": {"source": "a guess, made by putting other elements into another crystal's structure, and relaxing or resizing it with learned potentials", "space_group": "I4/mmm", "cell": {"a": 12.168, "c": 16.589}, "sites": [["La", "4e", 0, 0, 0.3378], ["La", "8h", 0.167, 0.167, 0], ["La", "16n", 0, 0.2495, 0.1887], ["La", "16n", 0, 0.3456, 0.4032], ["In", "8h", 0.3709, 0.3709, 0], ["In", "16m", 0.2083, 0.2083, 0.3297], ["Si", "4d", 0, 0.5, 0.25], ["Si", "4e", 0, 0, 0.1309], ["Si", "8i", 0.3436, 0, 0]]}}, "notes_on_the_results": {"notes": ["The relaxed crystal is itself among the listed phases, one built by analogy with a form of Dy₁₁In₆Si₄.", "The magnetic order is undecided, since a rougher run with opposed spins, which are slight within the atomic spheres, ended near or below parallel spins and wasn't followed up. DFT often gives a metal weak moments that the real one lacks, so this one's may not be real."]}, "run_times": {"relaxation_and_ground_state": ["The learned potential PET-MAD, first guess at the structure, which DFT may not use (42 atoms): 10 s on 4 vCPUs (Intel Xeon).", "r²SCAN single point (42 atoms, 2×2×2 k-mesh, spin-polarised): 2.8 min on 4 vCPUs (Intel Xeon).", "r²SCAN single point, 12 runs: from 11 s (42 atoms, 3×3×3 k-mesh, light settings) to 7.1 min (42 atoms, 3×3×3 k-mesh, spin-polarised, light settings) on 16 vCPUs, summing to 26 min.", "r²SCAN relaxation (42 atoms, 45 k-points, spin-polarised, 5 steps): 83 s on 16 vCPUs (AMD EPYC).", "r²SCAN single point with band energies (42 atoms, 75 k-points, bands at 37 k-points, spin-polarised): 4.7 min on 16 vCPUs (Intel Xeon).", "Together these used 8.7 vCPU-hours."]}}